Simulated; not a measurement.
{"formula": "Pb2VCl6", "space_group": "R-3", "property": "band gap", "method": {"name": "HSE06, without phonons or spin–orbit coupling, but for the values that name the coupling", "program": "dft", "known_error": "In our tests on 44 magnetic insulators of 3d metals, HSE06 missed the measured gap, mostly an edge of absorption, by 0.7 eV on average, and was usually too wide."}, "notes": ["Whether the gap is direct is judged in the zone of the magnetic cell, which is twice as large as the crystal's primitive cell and folds its bands.", "HSE06 can hold up moments and open a false gap in a compound that is really a metal, as many with one d electron or a mixed valence are.", "That is with the moments along c, and is only an estimate, since a magnet's band edges may be other states in the two methods.", "The remaining notes are on the crystal's structure and ground state.", "r²SCAN+U+rVV10 can choose the wrong magnetic order, or give one to a crystal that really has none."], "structure": {"cell": {"a": 6.998, "c": 16.758}, "sites": [["Pb", "6c", 0, 0, 0.2142], ["V", "3a", 0, 0, 0], ["Cl", "18f", 0.068, 0.3122, 0.0871]], "relaxed_in": "r²SCAN+U+rVV10 (U = 1 eV on V)", "starting_structure": "a calculated one from the Alexandria database"}, "values": {"band_gap_eV": 2.39, "gap_type": "indirect", "least_direct_gap_eV": 2.54, "band_gap_with_spin_orbit_eV": 1.98, "sizes_of_the_largest_moments_within_atomic_spheres_μB": {"V": 2.46}}, "ground_state": {"method": "r²SCAN+U+rVV10", "program": "dft", "energy_above_hull_meV_per_atom": 57, "band_gap_eV": 1.68, "band_gap_with_spin_orbit_eV": 1.27, "magnetic_order": "antiferromagnetic"}, "notes_on_the_results": {"notes": ["The gap with spin–orbit coupling is HSE06's, less the 0.41 eV that the coupling takes from the gap in r²SCAN+U+rVV10 on this structure."]}, "run_times": {"this_property": ["HSE06 single point with band energies (18 atoms, 25 k-points, bands at 4 k-points, spin-polarised): 64 s on 16 vCPUs (Intel Xeon)."]}}